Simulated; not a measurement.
{"formula": "C18H14Cl4N2O6", "space_group": "P-1", "property": "Bader charges", "method": {"name": "r²SCAN+rVV10, with Bader's analysis of the density", "program": "our DFT code", "known_error": "In our tests on over 100 crystals, our DFT code's and VASP's mean charges of an element differed by 0.01 e in the median, and by about 0.3 e at most, in perchlorates, where our DFT code's match a calculation with all the electrons."}, "notes": ["Sites are numbered by element in the order of the structure's list, and are given only where an element's atoms differ by 0.05 e or more.", "A Bader charge is not an oxidation state: in a salt it's usually smaller, and in an alloy it also counts how the atoms share the space.", "Our own script averages the atoms' charges, and gives any maximum of the density on a bond between two like atoms of a non-metal or metalloid to those atoms.", "The remaining notes are on the crystal's structure and ground state.", "In a crystal of molecules, the gap in r²SCAN+rVV10 was typically 35 to 45% narrower than by G₀W₀ in our tests."], "values": {"mean_charges_e": {"C": 0.35, "H": 0.34, "O": -1.26, "N": -1.38, "Cl": -0.19}, "charges_of_unlike_sites_e": {"C1": 0.12, "C2": 0.0, "C3": 0.05, "C4": 0.03, "C5": 0.12, "C6": 1.82, "C7": -0.01, "C8": 0.52, "C9": 0.5, "H1": 0.13, "H2": 0.62, "H3": 0.16, "H4": 0.15, "H5": 0.61, "H6": 0.14, "H7": 0.57}, "mean_basin_volumes_Å3": {"C": 9.4, "H": 3.9, "O": 17.8, "N": 13.5, "Cl": 28.4}}, "structure": {"cell": {"a": 6.144, "b": 9.159, "c": 9.776, "alpha": 63.64, "beta": 89.06, "gamma": 75.37}, "sites": [["C", "2i", 0.0767, 0.1375, 0.4811], ["C", "2i", 0.0829, 0.4824, 0.9496], ["C", "2i", 0.0943, 0.9026, 0.4259], ["C", "2i", 0.1121, 0.3382, 0.9273], ["C", "2i", 0.1711, 0.0404, 0.4072], ["C", "2i", 0.1996, 0.7973, 0.346], ["C", "2i", 0.2164, 0.5922, 0.8739], ["C", "2i", 0.2655, 0.3097, 0.8313], ["C", "2i", 0.3639, 0.5586, 0.7773], ["H", "2i", 0.0171, 0.2468, 0.9828], ["H", "2i", 0.1269, 0.989, 0.8705], ["H", "2i", 0.2101, 0.7042, 0.8882], ["H", "2i", 0.2968, 0.199, 0.8119], ["H", "2i", 0.2504, 0.8755, 0.0326], ["H", "2i", 0.4666, 0.6408, 0.7123], ["H", "2i", 0.4965, 0.3967, 0.6798], ["O", "2i", 0.1247, 0.8512, 0.2089], ["O", "2i", 0.2677, 0.9012, 0.9257], ["O", "2i", 0.3547, 0.6663, 0.424], ["N", "2i", 0.3842, 0.4204, 0.7576], ["Cl", "2i", 0.1691, 0.3087, 0.4595], ["Cl", "2i", 0.3827, 0.087, 0.2906]], "relaxed_in": "r²SCAN+rVV10", "starting_structure": "a measured one from the Crystallography Open Database"}, "ground_state": {"method": "r²SCAN+rVV10", "program": "our DFT code", "energy_above_hull_meV_per_atom": 252, "magnetic_order": "none"}, "notes_on_the_results": {"notes": ["The remaining notes are on the crystal's structure and ground state.", "Its volume ends 5% smaller than in the measured structure from which it began. The calculation leaves out thermal and zero-point expansion."]}, "run_times": {"this_property": ["Our DFT code, r²SCAN+rVV10 single point with Bader charges (44 atoms, 80 k-points): 20 s on 16 vCPUs (AMD EPYC)."]}}